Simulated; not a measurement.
{"formula": "Mo2NiB2", "space_group": "Immm", "property": "Bader charges", "method": {"name": "r²SCAN, with Bader's analysis of the density", "program": "our DFT code", "known_error": "In our tests on over 100 crystals, our DFT code's and VASP's mean charges of an element differed by 0.01 e in the median, and by about 0.3 e at most, in perchlorates, where our DFT code's match a calculation with all the electrons."}, "notes": ["A Bader charge is not an oxidation state: in a salt it's usually smaller, and in an alloy it also counts how the atoms share the space.", "Our own script averages the atoms' charges, and gives any maximum of the density on a bond between two like atoms of a non-metal or metalloid to those atoms.", "Electrons between the atoms, as in an electride, count as an atom's unless the density has a maximum there."], "structure": {"cell": {"a": 3.178, "b": 4.542, "c": 7.077}, "sites": [["Mo", "4i", 0, 0, 0.3006], ["Ni", "2b", 0, 0.5, 0.5], ["B", "4g", 0, 0.2971, 0]], "relaxed_in": "r²SCAN", "starting_structure": "a measured one from the Crystallography Open Database"}, "values": {"mean_charges_e": {"Mo": 0.84, "Ni": -0.28, "B": -0.7}, "mean_basin_volumes_Å3": {"Mo": 12.4, "Ni": 10.1, "B": 8.1}}, "ground_state": {"method": "r²SCAN", "program": "our DFT code", "energy_above_hull_meV_per_atom": 0, "magnetic_order": "none"}, "run_times": {"this_property": ["Our DFT code, r²SCAN single point with Bader charges (5 atoms, 1,728 k-points): 23 s on 4 vCPUs (Intel Xeon)."]}}